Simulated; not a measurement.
{"formula": "Na4LiCoF8", "space_group": "Cmmm", "property": "altermagnetism and spin splitting", "method": {"name": "r²SCAN+U (U = 2.3 eV on Co)", "program": "dft", "known_error": "Its classing of a given order agreed with a second analysis for all 137 antiferromagnets in our tests, so it is as sure as the calculated order and structure."}, "notes": ["These values belong to the calculated collinear order, which may well not be the real one, and another order would have others.", "The remaining notes are on the crystal's structure and ground state.", "In our tests on five chlorides and bromides, the gap in r²SCAN with a U was up to 1.5 eV too narrow. We have tested no fluoride, whose gap may be several eV too narrow.", "r²SCAN+U can choose the wrong magnetic order, or give one to a crystal that really has none."], "caution": "The crystal's structure or ground state is in some doubt; see the notes after the results.", "values": {"is_altermagnet": false, "largest_spin_moment_within_a_sphere_μB": 3.14}, "structure": {"cell": {"a": 6.508, "b": 9.038, "c": 6.315}, "sites": [["Na", "8m", 0.25, 0.25, 0.2398], ["Li", "2a", 0, 0, 0], ["Co", "2d", 0, 0, 0.5], ["F", "4i", 0, 0.2122, 0], ["F", "4j", 0, 0.217, 0.5], ["F", "8o", 0.1976, 0, 0.2772]], "relaxed_in": "r²SCAN+U (U = 2.3 eV on Co)", "starting_structure": "a calculated one, made by putting other elements into a structure from the Materials Project or the Crystallography Open Database and relaxing it with the learned potential PET-OMat"}, "ground_state": {"method": "r²SCAN+U", "program": "dft", "energy_above_hull_meV_per_atom": 36, "magnetic_order": "antiferromagnetic", "kind_of_order_is_decided_in_this_method": false}, "notes_on_the_results": {"notes": ["In the calculated order, spins are opposed in all of the Co–Co pairs at 5.57 Å and in all at 6.31 Å. The real crystal's pattern can be another.", "It isn't an altermagnet, since a translation takes one spin's atoms to the other's, which makes the two spins' bands the same at every k-point. None of the orders that were searched is one.", "The remaining notes are on the crystal's structure and ground state.", "The magnetic order is undecided, since the lowest states are too close to rank with confidence."]}}